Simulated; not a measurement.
{"material": "Pm-3m RuAl(110) on Pmmn Cu₃Al(001)", "family": "joints between two conductors", "design": {"substrate": "Cu3Al", "film": "RuAl", "fit": 1}, "method": "One abrupt interface between two stoichiometric slabs in vacuum, at 0 K, with the film strained to the substrate. Indices are on the axes of each space group's standard setting. Each crystal was relaxed beforehand in r²SCAN+rVV10 in VASP. The learned potential PET-MAD ranked its faces and endings, and with D3 chose the arrangement, and but for magnetic metals and some other magnets set the film's thinning and inner displacements and each slab's far face, which DFT holds as they are. r²SCAN+rVV10 in our DFT code (PAW, 480 eV, dipole correction) relaxed up to 6 Å on each side of the interface, and the same atoms of each slab alone, for up to three pairs of endings. The values are those of the pair with the highest work of separation less the cost of its two cuts, which is the potential's less what the bare slabs gain in DFT.", "check_against_measurements": {"summary": "The works were compared with published values for 30 pairs. The 6 pairs of solid elements, whose values rest on estimated surface energies, were 0.27 J/m² off (root mean square), but the 24 of a metal on a carbide, nitride or boride, mostly measured as liquid drops and then raised by 28% (the median by which the solid metals' calculated surface energies exceed their liquids' measured surface tensions), were 1.3 J/m² too high on average, and their differences hardly beat predicting none (1.15 against 1.26 J/m²). The work functions of 41 faces, nearly all of elements, were 0.31 eV off, and 0.11 eV too low on average. Works between other compounds, and the distance, are unchecked. About a fifth of the library was added after this comparison: most of its magnets, ordered alloys and semimetals, every crystal of over 24 atoms, and those with Pr, Nd or a noble gas.", "properties": {"work of separation": {"bar": "missed, with an error in a change of 1.18 J/m², against a bar of 0.45 and 1.44 for predicting no change", "least_change_taken_as_resolved": "1.45 J/m²"}, "contact potential": {"bar": "missed, with an error in a change of 0.41 eV, against a bar of 0.30 and 0.82 for predicting no change", "least_change_taken_as_resolved": "0.45 eV"}}}, "warnings": ["Nothing tests how far the two crystals would react in time, or whether this interface could be grown. Other faces, endings or oxygen contents can give very different values."], "substrate": {"formula": "Cu3Al", "space_group": "Pmmn", "lattice_lengths_A": [4.175, 5.096, 4.498], "face": "(001)", "cells_in_the_ending": 1, "outer_planes_before_relaxing": "Cu₂, CuAl at 0.8 Å, CuAl at 2.3 Å", "on_the_relaxed_bare_face": "each element's outermost atom lies at a depth of 0.0 Å for Cu and 0.5 Å for Al", "bare_work_function_eV": 4.83}, "film": {"formula": "RuAl", "space_group": "Pm-3m", "lattice_lengths_A": [2.979, 2.979, 2.979], "face": "(110)", "cells_in_the_ending": 1, "outer_planes_before_relaxing": "RuAl, RuAl at 2.1 Å", "on_the_relaxed_bare_face": "each element's outermost atom lies at a depth of 0.0 Å for Ru and 0.1 Å for Al", "note": "The lattice lengths are the unstrained crystal's, and the bare levels the strained film's.", "bare_work_function_eV": 4.84}, "fit": "5 cells of RuAl(110) on 3 of Cu₃Al(001), with [1-10] along [100], in 63.8 Å² and 132 atoms; the film is strained by +2.6% and −0.9% in the plane and −0.6% along its normal", "values": {"work_of_separation_J_per_m2": 3.83, "shortest_distance_across_A": 2.3, "contact_potential_eV": 0.01}, "standard_errors": {}, "definitions": {"work_of_separation_J_per_m2": "The energy to part the interface into two relaxed slabs, with the film still strained.", "shortest_distance_across_A": "The shortest distance between an atom of the substrate and one of the film.", "contact_potential_eV": "The film's work function less the substrate's, on the bare faces that join."}, "search": ["the learned potential PET-MAD, with D3's dispersion, relaxed 32 placings of 2 pairs of endings, and has a work of separation of 4.26 J/m² for this one", "Cu₃Al ends, before relaxing and in one cell of its face, in Cu₂, CuAl at 0.8 Å, CuAl at 2.3 Å", "RuAl ends, before relaxing and in one cell of its face, in RuAl, RuAl at 2.1 Å"], "other_endings": ["in the same DFT with Cu₃Al ending in CuAl, Cu₂ at 0.8 Å, Cu₂ at 2.2 Å, which ranks 0.33 J/m² behind: contact potential +0.27 eV and work of separation 3.52 J/m², with a bare work function of 4.57 eV for Cu₃Al and Ru–Al nearest across (its joined cell's furthest atom, of Cu, moved 0.39 Å)"], "bonding": "shortest distance across 2.30 Å (Al–Cu, the film's atom first); contacts within 1.17 times their covalent radii and 0.7 Å of both atoms' shortest: Al–Cu 14.1 per nm² at 2.30–2.94 Å, Ru–Al 7.8 per nm² at 2.52–2.86 Å, Ru–Cu 20.4 per nm² at 2.59–2.98 Å", "structure": {"cell_A": [[4.175, 0.0, 0.0], [0.0, 15.288, 0.0], [0.0, 0.0, 38.4]], "symbols": "Cu Cu Cu Al Al Cu Cu Cu Cu Cu Cu Al Al Cu Cu Cu Cu Cu Cu Al Al Cu Cu Cu Cu Cu Cu Al Al Cu Cu Cu Cu Cu Cu Al Al Cu Cu Cu Cu Cu Cu Al Al Cu Cu Cu Cu Cu Cu Al Al Cu Cu Cu Cu Cu Cu Al Al Cu Cu Cu Cu Cu Cu Al Al Cu Cu Cu Ru Al Ru Al Ru Al Ru Al Ru Al Ru Al Ru Al Ru Al Ru Al Ru Al Ru Al Ru Al Ru Al Ru Al Ru Al Ru Al Ru Al Ru Al Ru Al Ru Al Ru Al Ru Al Ru Al Ru Al Ru Al Ru Al Ru Al Ru Al Ru Al Ru Al", "substrate_atoms": 72, "positions_from_the_learned_potential_A": [[2.09, 1.26, 7.21], [2.09, 3.83, 7.21], [4.18, 15.29, 7.81], [4.17, 2.55, 7.73], [2.09, 15.29, 9.36], [2.09, 2.55, 9.37], [4.18, 1.28, 10.06], [4.17, 3.81, 10.06], [2.09, 1.28, 11.54], [2.09, 3.82, 11.54], [0.0, 0.0, 12.27], [0.0, 2.55, 12.28], [2.09, 0.0, 13.74], [2.09, 2.55, 13.75], [4.18, 1.25, 14.47], [0.0, 3.82, 14.41], [2.09, 1.23, 15.96], [2.09, 3.8, 15.88], [0.0, 0.02, 16.73], [4.17, 2.56, 16.57], [2.1, 0.13, 18.47], [2.09, 2.63, 18.09], [0.01, 1.48, 18.81], [4.16, 3.89, 18.7], [2.09, 6.36, 7.21], [2.09, 8.93, 7.21], [4.18, 5.09, 7.81], [4.17, 7.64, 7.73], [2.09, 5.1, 9.36], [2.09, 7.64, 9.37], [4.18, 6.38, 10.06], [4.17, 8.91, 10.06], [2.09, 6.37, 11.54], [2.09, 8.92, 11.54], [0.0, 5.1, 12.27], [0.0, 7.64, 12.28], [2.09, 5.1, 13.74], [2.09, 7.64, 13.75], [4.17, 6.38, 14.42], [4.17, 8.94, 14.48], [2.09, 6.39, 15.89], [2.09, 8.96, 15.97], [4.17, 5.09, 16.52], [0.0, 7.64, 16.59], [2.08, 5.09, 18.03], [2.09, 7.56, 18.12], [4.17, 6.28, 18.71], [0.01, 8.71, 18.82], [2.09, 11.46, 7.21], [2.09, 14.02, 7.21], [4.18, 10.19, 7.81], [4.17, 12.74, 7.73], [2.09, 10.19, 9.36], [2.09, 12.74, 9.37], [4.18, 11.47, 10.06], [4.17, 14.01, 10.06], [2.09, 11.47, 11.54], [2.09, 14.01, 11.54], [0.0, 10.19, 12.27], [0.0, 12.74, 12.28], [2.09, 10.19, 13.74], [2.09, 12.74, 13.75], [0.0, 11.47, 14.54], [0.0, 14.01, 14.53], [2.09, 11.47, 16.06], [2.09, 14.01, 16.06], [0.0, 10.17, 16.74], [0.01, 12.74, 16.75], [2.1, 10.07, 18.5], [2.11, 12.75, 18.38], [0.02, 11.42, 18.89], [0.02, 14.1, 18.89], [0.03, 14.31, 31.19], [2.11, 0.55, 31.15], [2.11, 14.3, 29.1], [0.03, 0.54, 29.14], [0.03, 14.3, 27.04], [2.11, 0.54, 27.03], [2.11, 14.31, 24.96], [0.03, 0.55, 24.99], [0.02, 14.29, 22.94], [2.11, 0.54, 22.82], [2.11, 14.24, 20.69], [0.03, 0.46, 20.96], [0.03, 2.07, 31.19], [2.11, 3.6, 31.15], [2.11, 2.07, 29.1], [0.03, 3.6, 29.14], [0.03, 2.07, 27.04], [2.11, 3.6, 27.03], [2.11, 2.08, 24.94], [0.03, 3.61, 24.96], [0.03, 2.05, 22.9], [2.11, 3.59, 22.79], [2.11, 2.0, 20.58], [0.03, 3.53, 20.97], [0.03, 5.13, 31.19], [2.11, 6.66, 31.15], [2.11, 5.13, 29.1], [0.03, 6.66, 29.14], [0.03, 5.13, 27.04], [2.11, 6.66, 27.03], [2.11, 5.13, 24.92], [0.02, 6.65, 24.96], [0.03, 5.13, 22.85], [2.11, 6.67, 22.79], [2.11, 5.13, 20.5], [0.03, 6.74, 20.96], [0.03, 8.19, 31.19], [2.11, 9.72, 31.15], [2.11, 8.19, 29.1], [0.03, 9.72, 29.14], [0.03, 8.19, 27.04], [2.11, 9.72, 27.03], [2.11, 8.18, 24.94], [0.03, 9.71, 24.99], [0.02, 8.22, 22.91], [2.11, 9.73, 22.83], [2.11, 8.26, 20.6], [0.03, 9.8, 20.95], [0.03, 11.25, 31.19], [2.11, 12.78, 31.15], [2.11, 11.25, 29.1], [0.03, 12.77, 29.14], [0.03, 11.25, 27.04], [2.11, 12.77, 27.03], [2.11, 11.24, 24.96], [0.03, 12.77, 25.0], [0.02, 11.25, 22.94], [2.11, 12.77, 22.88], [2.11, 11.3, 20.7], [0.03, 12.77, 20.96]], "relaxed_positions_A": [[2.09, 1.26, 7.21], [2.09, 3.83, 7.21], [4.18, 15.29, 7.81], [4.17, 2.55, 7.73], [2.09, 15.29, 9.36], [2.09, 2.55, 9.37], [4.18, 1.28, 10.06], [4.17, 3.81, 10.06], [2.09, 1.28, 11.54], [2.09, 3.82, 11.54], [0.0, 0.0, 12.27], [0.0, 2.55, 12.28], [2.09, 0.0, 13.74], [2.09, 2.55, 13.75], [4.18, 1.25, 14.5], [0.0, 3.82, 14.44], [2.09, 1.23, 15.99], [2.09, 3.8, 15.9], [0.0, 0.02, 16.77], [4.18, 2.55, 16.62], [2.1, 0.13, 18.52], [2.09, 2.62, 18.13], [0.01, 1.47, 18.86], [4.17, 3.89, 18.77], [2.09, 6.36, 7.21], [2.09, 8.93, 7.21], [4.18, 5.09, 7.81], [4.17, 7.64, 7.73], [2.09, 5.1, 9.36], [2.09, 7.64, 9.37], [4.18, 6.38, 10.06], [4.17, 8.91, 10.06], [2.09, 6.37, 11.54], [2.09, 8.92, 11.54], [0.0, 5.1, 12.27], [0.0, 7.64, 12.28], [2.09, 5.1, 13.74], [2.09, 7.64, 13.75], [4.18, 6.38, 14.44], [4.18, 8.95, 14.51], [2.09, 6.4, 15.91], [2.09, 8.96, 16.0], [4.17, 5.1, 16.57], [0.0, 7.64, 16.63], [2.08, 5.09, 18.08], [2.09, 7.56, 18.16], [4.17, 6.29, 18.77], [0.01, 8.72, 18.88], [2.09, 11.46, 7.21], [2.09, 14.02, 7.21], [4.18, 10.19, 7.81], [4.17, 12.74, 7.73], [2.09, 10.19, 9.36], [2.09, 12.74, 9.37], [4.18, 11.47, 10.06], [4.17, 14.01, 10.06], [2.09, 11.47, 11.54], [2.09, 14.01, 11.54], [0.0, 10.19, 12.27], [0.0, 12.74, 12.28], [2.09, 10.19, 13.74], [2.09, 12.74, 13.75], [0.0, 11.46, 14.55], [0.0, 14.01, 14.54], [2.09, 11.47, 16.07], [2.09, 14.0, 16.07], [0.0, 10.18, 16.78], [0.01, 12.74, 16.78], [2.1, 10.07, 18.54], [2.1, 12.75, 18.42], [0.01, 11.42, 18.95], [0.01, 14.08, 18.95], [0.02, 14.3, 31.26], [2.11, 0.54, 31.22], [2.11, 14.3, 29.17], [0.02, 0.54, 29.2], [0.02, 14.3, 27.11], [2.11, 0.54, 27.1], [2.11, 14.31, 25.02], [0.02, 0.55, 25.05], [0.02, 14.3, 23.0], [2.11, 0.54, 22.87], [2.11, 14.22, 20.76], [0.02, 0.46, 21.02], [0.02, 2.07, 31.26], [2.11, 3.6, 31.22], [2.11, 2.07, 29.17], [0.02, 3.6, 29.2], [0.02, 2.07, 27.11], [2.11, 3.6, 27.1], [2.11, 2.07, 25.0], [0.02, 3.61, 25.02], [0.02, 2.04, 22.96], [2.11, 3.59, 22.85], [2.11, 2.02, 20.66], [0.02, 3.54, 21.04], [0.02, 5.13, 31.26], [2.11, 6.66, 31.22], [2.11, 5.13, 29.17], [0.02, 6.66, 29.2], [0.02, 5.13, 27.11], [2.11, 6.66, 27.1], [2.11, 5.13, 24.99], [0.02, 6.65, 25.02], [0.02, 5.13, 22.93], [2.11, 6.67, 22.86], [2.11, 5.13, 20.59], [0.02, 6.73, 21.04], [0.02, 8.19, 31.26], [2.11, 9.72, 31.22], [2.11, 8.19, 29.17], [0.02, 9.72, 29.2], [0.02, 8.19, 27.11], [2.11, 9.72, 27.1], [2.11, 8.19, 25.0], [0.02, 9.71, 25.05], [0.02, 8.21, 22.97], [2.11, 9.72, 22.88], [2.11, 8.24, 20.68], [0.02, 9.8, 21.02], [0.02, 11.25, 31.26], [2.11, 12.78, 31.22], [2.11, 11.24, 29.17], [0.02, 12.77, 29.2], [0.02, 11.25, 27.11], [2.11, 12.77, 27.1], [2.11, 11.23, 25.03], [0.02, 12.77, 25.06], [0.02, 11.25, 23.01], [2.11, 12.77, 22.96], [2.11, 11.32, 20.76], [0.02, 12.77, 21.03]], "largest_force_eV_per_A": 0.017}, "run_times": ["structure search with the learned potential PET-MAD and D3 (132 atoms): 149 s on 16 vCPUs (AMD EPYC).", "r²SCAN+rVV10 relaxation of a slab in our DFT code, 5 runs (60 to 132 atoms): 71 to 495 s each on 16 vCPUs (AMD EPYC, Intel Xeon).", "r²SCAN+rVV10 single point of a slab in our DFT code, 5 runs (60 to 132 atoms): 51 to 393 s each on 16 vCPUs (AMD EPYC, Intel Xeon)."]}